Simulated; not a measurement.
{"formula": "Y2Sc2BCl5", "space_group": "C2/m", "property": "band gap", "method": {"name": "HSE06, without phonons or spin–orbit coupling", "program": "dft", "known_error": "In our tests HSE06 closed several narrow gaps, of up to 0.3 eV, and an optical one of 0.75 eV. A zero can also be false where the real crystal has a lower symmetry."}, "notes": ["The calculation keeps the crystal's symmetry, so it could miss a gap that needs orbitals or charges to order, or atoms to pair."], "values": {"band_gap_eV": 0.0}, "structure": {"cell": {"a": 16.41, "b": 3.709, "c": 7.834, "beta": 103.59}, "sites": [["Y", "4i", 0.5005, 0, 0.2193], ["Sc", "4i", 0.1454, 0, 0.0756], ["B", "2a", 0, 0, 0], ["Cl", "2c", 0, 0, 0.5], ["Cl", "4i", 0.3254, 0, 0.145], ["Cl", "4i", 0.3277, 0, 0.6855]], "relaxed_in": "r²SCAN", "starting_structure": "a calculated one from the Open Quantum Materials Database"}, "ground_state": {"method": "r²SCAN", "program": "dft", "energy_above_hull_meV_per_atom": 21, "band_gap_eV": 0.0, "magnetic_order": "none"}, "run_times": {"this_property": ["HSE06 single point with band energies (10 atoms, 80 k-points, bands at 12 k-points): 39 s on 16 vCPUs (Intel Xeon)."]}}